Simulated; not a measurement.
{"material": "amorphous Si₀.₈Be₀.₂O₁.₈ on Si", "family": "amorphous insulators on silicon, germanium and other cubic channels", "design": {"channel": "Si", "host": "Si", "guest": "Be", "share": 0.2, "nitrogen": 0}, "what": "one cell of amorphous Si₀.₈Be₀.₂O₁.₈", "formula": "Be9O81Si36", "method": "Quenched from the melt with the learned potential PET-MAD, which also gave the vibrations, and relaxed with its cell in r²SCAN (our DFT code). The gap with vibrations is from one snapshot, so its difference from the gap at rest is noisy. A gap is at Γ. It passes over one filled level for every 20 anions, and up to as many empty ones that are spread over fewer than ten atoms. The optical permittivity is from r²SCAN in VASP.", "check_against_measurements": {"summary": "This method failed its check, against internal photoemission from one group on 12 channels and photoemission from seven groups on silicon. Between channels, a change in the insulator's conduction edge over the channel's valence edge was 0.68 eV off (root mean square), where 0.5 was allowed and predicting no change gives 0.70. A change of insulator was 0.69 eV off for electrons, against 0.64, and 0.87 for holes, against 0.92. Without silica, both were about twice as far off as predicting no change. Against internal photoemission, the conduction edges of insulators other than silica lay 0.5 eV too low on silicon, on average, and 0.5 eV too high on germanium. Barriers for holes were 0.7 eV too high on average, and Al₂O₃'s and HfO₂'s on silicon 0.9 to 2.3 eV too high. Nine of the alloy channels weren't compared, SiGe among them. The channel's gap, which the barrier for electrons subtracts, is unchecked, as are the density, the permittivity and the bonds.", "properties": {}}, "caveats": ["By our own rule, a cell is partly crystallised if its cations' strongest Bragg peak is over half a perfect crystal's. Glassy ones have 0.15 to 0.4 of it, and some lie between.", "The hybrid's gaps of these glasses can miss those of real films by about 2 eV either way. Silica's is 9.9 eV against a measured 8.9 (Afanas'ev and Stesmans, 2000)."], "quench_ps": 13.8, "partly_crystallised": false, "density_g_cm3": 2.383, "optical_permittivity_zz": 2.258, "gap_ev": {"r2scan": 5.761, "hse06": 6.889, "dielectric_dependent_pbe0": 9.66, "dielectric_dependent_pbe0_with_vibrations": 9.489}, "cations": {"Be": {"anions_around": 3.222, "median_bond_angstrom": 1.618}, "Si": {"anions_around": 4.0, "median_bond_angstrom": 1.619}}, "largest_force_left_ev_angstrom": 0.022, "structure_from_learned_potential": {"lattice_angstrom": [[11.929, 0.0, 0.0], [0.0, 11.929, 0.0], [0.0, 0.0, 11.929]], "sites_fractional": [["O", 0.4692, 0.162, 0.6199], ["O", 0.3619, 0.6184, 0.9109], ["O", 0.6058, 0.3033, 0.7142], ["O", 0.7165, 0.7899, 0.9898], ["Si", 0.5942, 0.9282, 0.383], ["O", 0.0617, 0.7916, 0.9894], ["O", 0.9331, 0.364, 0.0427], ["Si", 0.548, 0.3511, 0.4555], ["Be", 0.1019, 0.0602, 0.2248], ["O", 0.9718, 0.8462, 0.6903], ["O", 0.4621, 0.311, 0.0712], ["O", 0.3347, 0.908, 0.4233], ["Si", 0.568, 0.6974, 0.5143], ["Be", 0.0884, 0.3744, 0.3704], ["O", 0.3377, 0.8503, 0.2106], ["Si", 0.0835, 0.4971, 0.7657], ["O", 0.8978, 0.1531, 0.0809], ["O", 0.9628, 0.5891, 0.9984], ["O", 0.1424, 0.8637, 0.333], ["Si", 0.9147, 0.3972, 0.5829], ["O", 0.6637, 0.6156, 0.4581], ["O", 0.6496, 0.9856, 0.9318], ["O", 0.1628, 0.1408, 0.153], ["Si", 0.5512, 0.4252, 0.6907], ["O", 0.2902, 0.187, 0.9842], ["O", 0.6704, 0.317, 0.1631], ["Be", 0.0724, 0.9051, 0.0427], ["O", 0.8071, 0.4655, 0.8878], ["O", 0.3001, 0.0447, 0.8177], ["O", 0.1829, 0.6123, 0.03], ["O", 0.425, 0.2985, 0.4348], ["Si", 0.3123, 0.3716, 0.7112], ["Si", 0.0786, 0.9501, 0.4176], ["O", 0.1119, 0.0733, 0.3582], ["O", 0.8852, 0.5886, 0.4014], ["O", 0.8078, 0.9521, 0.09], ["Be", 0.2931, 0.7258, 0.6397], ["Si", 0.3712, 0.606, 0.4007], ["O", 0.3069, 0.1245, 0.4634], ["O", 0.3269, 0.2645, 0.7936], ["O", 0.0665, 0.1965, 0.9549], ["O", 0.306, 0.8364, 0.9128], ["Si", 0.7914, 0.594, 0.5], ["O", 0.112, 0.9468, 0.5483], ["Si", 0.8763, 0.9289, 0.7423], ["O", 0.4246, 0.4444, 0.734], ["O", 0.7244, 0.9576, 0.3973], ["O", 0.1742, 0.7497, 0.6145], ["Si", 0.2742, 0.827, 0.3311], ["O", 0.6003, 0.4103, 0.3493], ["Si", 0.2334, 0.9393, 0.8675], ["O", 0.8565, 0.1136, 0.4891], ["Si", 0.5492, 0.054, 0.991], ["O", 0.5713, 0.8129, 0.4458], ["Si", 0.3898, 0.7399, 0.859], ["Si", 0.8438, 0.0185, 0.3947], ["O", 0.5168, 0.0268, 0.4378], ["O", 0.6382, 0.5947, 0.954], ["O", 0.7049, 0.1238, 0.6524], ["O", 0.5168, 0.7729, 0.8959], ["O", 0.5449, 0.4439, 0.5565], ["O", 0.0236, 0.4232, 0.862], ["O", 0.6178, 0.5293, 0.175], ["Si", 0.4357, 0.9468, 0.192], ["Si", 0.7122, 0.5605, 0.8476], ["O", 0.5388, 0.7157, 0.1096], ["O", 0.0379, 0.4532, 0.283], ["Si", 0.938, 0.238, 0.9846], ["Si", 0.9193, 0.4705, 0.3413], ["O", 0.3748, 0.7421, 0.7269], ["O", 0.9012, 0.0549, 0.6977], ["O", 0.6038, 0.1413, 0.0759], ["Si", 0.1027, 0.857, 0.6529], ["O", 0.8624, 0.9295, 0.8791], ["O", 0.3124, 0.4911, 0.4233], ["Si", 0.5024, 0.6019, 0.1773], ["Si", 0.3031, 0.5485, 0.0128], ["Si", 0.7595, 0.9154, 0.9686], ["O", 0.8219, 0.6972, 0.5815], ["O", 0.152, 0.9078, 0.7681], ["O", 0.6106, 0.7213, 0.6417], ["O", 0.6308, 0.2522, 0.4988], ["O", 0.8618, 0.0731, 0.2724], ["O", 0.0889, 0.6236, 0.8239], ["O", 0.1628, 0.9947, 0.9793], ["Be", 0.3805, 0.2173, 0.5407], ["Si", 0.8927, 0.0379, 0.1467], ["O", 0.2805, 0.4188, 0.9899], ["Si", 0.7394, 0.7415, 0.6801], ["Si", 0.3576, 0.1565, 0.8631], ["O", 0.208, 0.4538, 0.739], ["O", 0.7595, 0.8739, 0.6989], ["O", 0.4367, 0.6555, 0.5147], ["Si", 0.1668, 0.1351, 0.0209], ["O", 0.3842, 0.0521, 0.2647], ["O", 0.771, 0.67, 0.7924], ["O", 0.2984, 0.3192, 0.5877], ["O", 0.8028, 0.4743, 0.5676], ["O", 0.644, 0.3216, 0.9452], ["O", 0.6344, 0.5102, 0.7519], ["O", 0.2769, 0.6992, 0.3683], ["O", 0.8526, 0.2423, 0.8823], ["Si", 0.5968, 0.2012, 0.6223], ["Be", 0.1973, 0.1728, 0.4047], ["Be", 0.3023, 0.3659, 0.4523], ["O", 0.0061, 0.4703, 0.6543], ["Si", 0.8353, 0.1457, 0.62], ["O", 0.02, 0.9777, 0.1479], ["O", 0.5541, 0.9147, 0.2529], ["O", 0.9453, 0.9286, 0.4088], ["O", 0.8828, 0.2744, 0.6331], ["O", 0.186, 0.2993, 0.3991], ["O", 0.4597, 0.9754, 0.0615], ["O", 0.4696, 0.6201, 0.307], ["Si", 0.6759, 0.4252, 0.2401], ["Be", 0.3479, 0.3206, 0.0265], ["O", 0.4841, 0.1239, 0.8933], ["O", 0.9605, 0.3828, 0.4515], ["Be", 0.7545, 0.3221, 0.8916], ["Si", 0.0765, 0.6601, 0.9603], ["Si", 0.9333, 0.4653, 0.9536], ["Si", 0.3858, 0.0335, 0.4013], ["Si", 0.5912, 0.2778, 0.06], ["Si", 0.6008, 0.7206, 0.9891], ["O", 0.3886, 0.5571, 0.1192], ["O", 0.8075, 0.4368, 0.2741]]}, "structure_after_r2scan": {"lattice_angstrom": [[11.688, 0.223, -0.049], [0.223, 11.999, -0.074], [-0.049, -0.074, 11.873]], "sites_fractional": [["O", 0.4824, 0.1765, 0.6303], ["O", 0.3659, 0.6125, 0.9145], ["O", 0.6345, 0.3076, 0.7311], ["O", 0.7169, 0.7934, 0.003], ["Si", 0.5979, 0.9243, 0.3764], ["O", 0.0544, 0.795, 0.9953], ["O", 0.912, 0.3685, 0.03], ["Si", 0.5569, 0.3484, 0.4629], ["Be", 0.0975, 0.0692, 0.2235], ["O", 0.9806, 0.8351, 0.6766], ["O", 0.4528, 0.2937, 0.0868], ["O", 0.3364, 0.9075, 0.4164], ["Si", 0.5579, 0.7061, 0.5102], ["Be", 0.0957, 0.3788, 0.3727], ["O", 0.3469, 0.8546, 0.2009], ["Si", 0.0854, 0.5006, 0.7708], ["O", 0.8806, 0.1662, 0.0833], ["O", 0.9636, 0.5902, 0.0066], ["O", 0.1461, 0.8751, 0.3148], ["Si", 0.9201, 0.3926, 0.587], ["O", 0.6486, 0.6069, 0.4733], ["O", 0.646, 0.9798, 0.9162], ["O", 0.1538, 0.148, 0.1497], ["Si", 0.5563, 0.4248, 0.7046], ["O", 0.2777, 0.1871, 0.9813], ["O", 0.6645, 0.3032, 0.174], ["Be", 0.0647, 0.9099, 0.0442], ["O", 0.8202, 0.4925, 0.8656], ["O", 0.3048, 0.0347, 0.823], ["O", 0.1847, 0.6173, 0.0353], ["O", 0.4347, 0.2965, 0.4337], ["Si", 0.3121, 0.3668, 0.7149], ["Si", 0.0843, 0.9549, 0.4104], ["O", 0.1138, 0.0806, 0.3586], ["O", 0.87, 0.5809, 0.4037], ["O", 0.8066, 0.9623, 0.0779], ["Be", 0.3223, 0.7186, 0.6246], ["Si", 0.3635, 0.6085, 0.3986], ["O", 0.3125, 0.1258, 0.4695], ["O", 0.3039, 0.2528, 0.7851], ["O", 0.0466, 0.1947, 0.9497], ["O", 0.2965, 0.8288, 0.9155], ["Si", 0.7817, 0.5848, 0.5082], ["O", 0.1197, 0.9429, 0.5404], ["Si", 0.8868, 0.9219, 0.7336], ["O", 0.4308, 0.4204, 0.7558], ["O", 0.729, 0.9464, 0.4033], ["O", 0.1962, 0.7482, 0.605], ["Si", 0.2787, 0.8308, 0.3176], ["O", 0.6155, 0.4094, 0.3631], ["Si", 0.2291, 0.9358, 0.8671], ["O", 0.858, 0.1088, 0.4914], ["Si", 0.5493, 0.0542, 0.9822], ["O", 0.5657, 0.8039, 0.4204], ["Si", 0.389, 0.7338, 0.8643], ["Si", 0.8416, 0.0175, 0.393], ["O", 0.5197, 0.0212, 0.44], ["O", 0.6453, 0.5976, 0.9615], ["O", 0.7208, 0.1237, 0.6661], ["O", 0.5124, 0.7728, 0.9122], ["O", 0.5409, 0.4344, 0.5702], ["O", 0.0348, 0.4254, 0.8689], ["O", 0.6211, 0.5178, 0.1798], ["Si", 0.439, 0.9542, 0.1854], ["Si", 0.712, 0.5766, 0.8454], ["O", 0.5457, 0.7115, 0.1252], ["O", 0.0432, 0.4593, 0.2878], ["Si", 0.914, 0.2414, 0.9776], ["Si", 0.9203, 0.4672, 0.3437], ["O", 0.3844, 0.7322, 0.7317], ["O", 0.9215, 0.0472, 0.6982], ["O", 0.613, 0.1348, 0.0673], ["Si", 0.1149, 0.8511, 0.6433], ["O", 0.8639, 0.9151, 0.8699], ["O", 0.3099, 0.4951, 0.4273], ["Si", 0.5065, 0.5973, 0.1848], ["Si", 0.3053, 0.5476, 0.0161], ["Si", 0.7598, 0.9115, 0.9611], ["O", 0.8139, 0.6882, 0.5875], ["O", 0.1521, 0.9097, 0.761], ["O", 0.5987, 0.7515, 0.6318], ["O", 0.6467, 0.2525, 0.51], ["O", 0.8424, 0.0763, 0.2716], ["O", 0.084, 0.6271, 0.8283], ["O", 0.1537, 0.9964, 0.9763], ["Be", 0.3901, 0.2208, 0.542], ["Si", 0.8811, 0.0494, 0.1443], ["O", 0.2824, 0.4193, 0.9922], ["Si", 0.7303, 0.7558, 0.6748], ["Si", 0.3478, 0.1535, 0.862], ["O", 0.2138, 0.461, 0.7392], ["O", 0.7655, 0.884, 0.6804], ["O", 0.42, 0.6706, 0.5177], ["Si", 0.1526, 0.1373, 0.0168], ["O", 0.3819, 0.0551, 0.2648], ["O", 0.7484, 0.6953, 0.7949], ["O", 0.3057, 0.3249, 0.5861], ["O", 0.8, 0.4651, 0.5726], ["O", 0.6309, 0.3232, 0.9522], ["O", 0.6264, 0.5256, 0.7532], ["O", 0.2743, 0.7024, 0.3498], ["O", 0.8288, 0.2343, 0.872], ["Si", 0.6136, 0.2044, 0.6328], ["Be", 0.2015, 0.1756, 0.4068], ["Be", 0.3081, 0.3682, 0.4522], ["O", 0.0067, 0.4693, 0.6591], ["Si", 0.8517, 0.141, 0.6246], ["O", 0.0134, 0.9899, 0.1479], ["O", 0.5636, 0.926, 0.2433], ["O", 0.9506, 0.9312, 0.3973], ["O", 0.8997, 0.2679, 0.6338], ["O", 0.1953, 0.3012, 0.3971], ["O", 0.4572, 0.9832, 0.0544], ["O", 0.4735, 0.6116, 0.3167], ["Si", 0.6807, 0.4137, 0.2452], ["Be", 0.3403, 0.3162, 0.0347], ["O", 0.4812, 0.1325, 0.89], ["O", 0.9669, 0.3821, 0.4543], ["Be", 0.7084, 0.2866, 0.8595], ["Si", 0.0727, 0.6636, 0.9665], ["Si", 0.9312, 0.4723, 0.9487], ["Si", 0.3868, 0.0317, 0.401], ["Si", 0.5863, 0.2707, 0.0662], ["Si", 0.6033, 0.7215, 0.0023], ["O", 0.3913, 0.5561, 0.1249], ["O", 0.8166, 0.4214, 0.27]]}, "run_times": ["r²SCAN and HSE06 on the channel's crystal in our DFT code (8 atoms): 26 s on 16 vCPUs (Intel Xeon).", "melt, quench and vibrations of the glass with PET-MAD, 6 runs (126 atoms): 2,245 to 2,468 s each on 4 vCPUs (AMD EPYC).", "r²SCAN relaxation of the glass in our DFT code, 6 runs (126 atoms): 110 to 371 s each on 16 vCPUs (AMD EPYC).", "levels of the glass in our DFT code, once with HSE06 and twice with dielectric-dependent PBE0, 6 runs (126 atoms): 200 to 376 s each on 16 vCPUs (AMD EPYC, Intel Xeon).", "melt and quench of the insulator on the channel with PET-MAD, 10 runs (230 atoms): 702 to 1,488 s each on 16 vCPUs (AMD EPYC, Intel Xeon).", "r²SCAN relaxation of the stack in our DFT code, 10 runs (230 atoms): 87 to 315 s each on 16 vCPUs (AMD EPYC, Intel Xeon)."]}